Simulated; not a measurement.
{"formula": "Mn3Si", "space_group": "Fm-3m", "property": "relaxed structure and ground state", "method": {"name": "OFR2", "program": "VASP 6.6.1", "in_general": "The crystal is relaxed with density functional theory in VASP, a plane-wave PAW code, using OFR2, a meta-GGA functional that takes the density's Laplacian in place of the orbitals' kinetic energy, with spin. DFT starts from a learned potential's guess (PET-MAD or PET-OMat) where that lies near the starting structure, and from the starting structure too where the guess goes far. A few collinear magnetic orders are tried wherever a moment survives, and the relaxation keeps the starting symmetry unless such an order lowers it. All this is at 0 K, for perfectly ordered crystals, without zero-point energy, spin–orbit coupling, a Hubbard U or long-range dispersion forces. VASP gives the energies, forces and stresses, and our own optimiser moves the atoms and the cell, with the stress corrected for the finite cutoff. In our tests 14 of 17 magnets with up to four atoms gave a result, for 4 to 38 core-hours each, and most larger ones hadn't after three hours on 16 CPUs. Its stress missed its energy's slope by enough to move the volumes of elemental H, Mn and Fe by 4 to 5%, and its forces on Zr were noisy by up to 0.08 eV/Å. Two elements that it doesn't take here converged in it to energies that seem too low by over 0.1 eV per atom, and a compound could do the same.", "caveats": ["In our tests this functional took one or more elements, which it isn't run on, to energies that seem too low by over 0.1 eV per atom. A compound could do the same."]}, "structure": {"cell": {"a": 5.589}, "sites": [["Mn", "4a", 0, 0, 0], ["Mn", "8c", 0.25, 0.25, 0.25], ["Si", "4b", 0.5, 0.5, 0.5]], "relaxed_in": "OFR2", "starting_structure": "a measured one from the Crystallography Open Database", "before_relaxation": {"space_group": "Fm-3m", "cell": {"a": 5.722}, "sites": [["Mn", "4a", 0, 0, 0], ["Mn", "8c", 0.25, 0.25, 0.25], ["Si", "4b", 0.5, 0.5, 0.5]]}}, "values": {"volume_Å3_per_atom": 10.91, "density_g_per_cm3": 7.34, "formation_energy_eV_per_atom": -0.349, "band_gap_eV": 0.0, "magnetic_order": "ferrimagnetic", "net_spin_moment_μB_per_formula_unit": 1.0, "largest_atomic_spin_moment_μB": 2.45}, "measured": ["Measured at an unlisted temperature: a = 5.722 Å (Acta Chemica Scandinavica, 1960; COD 9015794). The relaxed volume is 6.8% smaller."], "notes_on_the_results": {"notes": ["Relaxed Mn₃Si: space group Fm-3m, 4 atoms in the primitive cell, 10.91 Å³ per atom, 7.34 g/cm³", "Neighbours: Mn1 has 8 Mn at 2.42 Å and 6 Si at 2.79 Å. Mn2 has 4 Si at 2.42 Å and 10 Mn (4 at 2.42 and 6 at 2.79 Å). Si has 14 Mn (8 at 2.42 and 6 at 2.79 Å). The shortest Si–Si distance is 3.95 Å.", "Formation energy: −0.349 eV per atom, from antiferromagnetic γ-Mn (space group I4/mmm, not its usual form) and Si (space group Fd-3m).", "Magnetism: undecided, since the lowest states are too close to rank with confidence. One has opposed spins and no net moment, and the results here are for another, which is ferrimagnetic, with a net moment of 1.00 μB per formula unit (μ₀M = 0.268 T). Spins are opposed in all of the Mn1–Mn2 pairs at 2.42 Å and in none of the Mn2–Mn2 pairs at 2.79 Å. The moments within atomic spheres, whose radii are about 0.4 of each atom's shortest bond and so grow with it, are Mn1 2.45, Mn2 −0.75, Si 0.04 μB.", "This is the lowest state found from 14 collinear starts. On the structure relaxed from parallel spins, rougher runs with fewer k-points give the states these energies in meV per Mn, by the share of Mn1–Mn1 pairs that are opposed: parallel on Mn1 with Mn2 opposed, 0; half at 3.95 Å and 2/3 at 5.59 Å, +4.5; half at 3.95 Å and all at 5.59 Å, +7.6; 2/3 at 3.95 Å and none at 5.59 Å, +15.8. With each relaxed and with the full k-points, the best other state whose large spins aren't parallel lies 1.4 meV per Mn higher. The list leaves out the state without moments, which lies at +211.", "Band gap (OFR2): none, so it is a metal. The density of states at the Fermi level, averaged over about 0.1 eV, is 0.53 per eV per atom. Its spin polarisation is 96%, in favour of the majority spin. It is on the verge of being a half-metal, and isn't counted as one: the minority spin has a gap of 0.82 eV, with the Fermi level within 0.05 eV of its lower edge."]}, "run_times": {"this_calculation": ["VASP, OFR2 single point, 14 runs (light settings): from 2.1 min (4 atoms, 8×8×8 k-mesh) to 13 min (8 atoms, 256 k-points, spin-polarised) on 4 vCPUs (AMD EPYC), summing to 72 min.", "VASP, OFR2 single point, 2 runs (spin-polarised): 7.6 min (8 atoms, 1,728 k-points) and 9.1 min (16 atoms, 128 k-points, light settings) on 16 vCPUs.", "VASP, OFR2 single point (16 atoms, 864 k-points, spin-polarised): 37 min on 32 vCPUs (AMD EPYC).", "The learned potential PET-OMat, finite-difference Hessian to precondition DFT's relaxation, 5 runs: from 8 s (4 atoms) to 12 s (8 atoms) on 4 vCPUs (AMD EPYC), summing to 50 s.", "VASP, OFR2 relaxation (4 atoms, 432 k-points, spin-polarised, 3 steps): 14 min on 4 vCPUs (AMD EPYC).", "VASP, OFR2 relaxation, 4 runs (spin-polarised): from 3.7 min (4 atoms, 14×14×14 k-mesh, 3 steps) to 56 min (16 atoms, 108 k-points, 5 steps) on 16 vCPUs (Intel Xeon), summing to 81 min.", "VASP, OFR2 single point with band energies (4 atoms, 3,456 k-points, bands at 119 k-points, spin-polarised): 5.0 min on 16 vCPUs (AMD EPYC).", "Together these used 53 vCPU-hours."]}}